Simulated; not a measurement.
{"formula": "NaLiCeBr6", "space_group": "P-31c", "property": "spin–orbit splittings at the band edges", "method": {"name": "r²SCAN with spin–orbit coupling", "program": "dft", "known_error": "In our tests on 11 semiconductors with no atom heavier than tellurium, r²SCAN's split-off energies were typically 5% under the measured ones (in Carrier and Wei, arXiv:cond-mat/0403409), while its gaps are usually too narrow, and its spin splittings have had only one test against measurement (Sakano et al., arXiv:1205.3005)."}, "notes": ["The bands, and so the gap, were made self-consistent with spin–orbit coupling, with no atom moved.", "The crystal has an inversion, which with time reversal keeps every level twofold, so no band's spins are split.", "Coordinates of k are in the reciprocal axes of the conventional cell.", "The remaining notes are on the crystal's structure and ground state.", "r²SCAN leaves the 4f electron of trivalent Ce at the Fermi level, which can make an insulator a metal. A partly filled 4f shell has several states in r²SCAN, and a calculation can end in one that is up to 0.1 eV per atom above the lowest.", "The gap of a halide in r²SCAN+rVV10 is typically 25 to 35% too narrow, by our tests."], "caution": "The crystal's structure or ground state is in some doubt; see the notes after the results.", "values": {"r²SCAN_gap_without_the_coupling_eV": 1.4, "r²SCAN_gap_with_the_coupling_eV": 1.29, "valence_top_at": "near k = (0.67, −0.33, 0.33)", "conduction_bottom_at": "Γ", "valence_spin_splitting_meV": 0, "valence_spin_splitting_coefficient_α_eV_Å": 0, "conduction_spin_splitting_meV": 0, "conduction_spin_splitting_coefficient_α_eV_Å": 0}, "structure": {"cell": {"a": 6.956, "c": 12.896}, "sites": [["Na", "2b", 0, 0, 0], ["Li", "2c", "1/3", "2/3", 0.25], ["Ce", "2d", "2/3", "1/3", 0.25], ["Br", "12i", 0.0062, 0.3531, 0.1279]], "relaxed_in": "r²SCAN+rVV10", "starting_structure": "a calculated one from the Alexandria database"}, "ground_state": {"method": "r²SCAN+rVV10", "program": "dft", "energy_above_hull_meV_per_atom": 4, "magnetic_order": "none"}, "notes_on_the_results": {"notes": ["Without the coupling, neither edge is a threefold level that lies clear of the other bands, so no split-off energy is given.", "The remaining notes are on the crystal's structure and ground state.", "Its Ce comes out tetravalent, with no moment, which is doubtful in a compound without N, O, F or Cl: in our tests Ce was trivalent in all 30 such compounds that had a gap and a measured structure, though most of their formulas ask for that. So the real crystal, if it exists, may have moments on Ce, and then a narrower gap or none, whatever the method's usual error."]}, "run_times": {"this_property": ["r²SCAN single point, 2 runs (18 atoms): 15 s (32 k-points) and 17 s (75 k-points) on 4 vCPUs (Intel Xeon).", "r²SCAN single point with band energies, 2 runs (18 atoms, 32 k-points): 9 s (bands at 29 k-points) and 15 s (bands at 25 k-points) on 16 vCPUs (Intel Xeon).", "r²SCAN+SOC single point with band energies (18 atoms, 32 k-points, with a search for the band edges over many further k-points): 14 s on 16 vCPUs (Intel Xeon).", "Together these used 12 vCPU-minutes."]}}